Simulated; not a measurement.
{"formula": "CeRh3", "space_group": "Pm-3m", "property": "relaxed structure and ground state", "method": {"name": "SCAN", "program": "VASP 6.6.1", "in_general": "The crystal is relaxed with density functional theory in VASP, a plane-wave PAW code, using SCAN, a meta-GGA functional, with spin. DFT starts from a learned potential's guess (PET-MAD or PET-OMat) where that lies near the starting structure, and from the starting structure too where the guess goes far. A few collinear magnetic orders are tried wherever a moment survives, and the relaxation keeps the starting symmetry unless such an order lowers it. All this is at 0 K, for perfectly ordered crystals, without zero-point energy, spin–orbit coupling, a Hubbard U or long-range dispersion forces. VASP gives the energies, forces and stresses, and our own optimiser moves the atoms and the cell, with the stress corrected for the finite cutoff."}, "notes": ["Ce's 4f electrons are in the valence. Functionals often place such levels poorly, and we haven't tested SCAN on them."], "structure": {"cell": {"a": 4.016}, "sites": [["Ce", "1a", 0, 0, 0], ["Rh", "3c", 0, 0.5, 0.5]], "relaxed_in": "SCAN", "starting_structure": "a measured one from the Crystallography Open Database", "before_relaxation": {"space_group": "Pm-3m", "cell": {"a": 4.023}, "sites": [["Ce", "1a", 0, 0, 0], ["Rh", "3c", 0, 0.5, 0.5]]}}, "values": {"volume_Å3_per_atom": 16.19, "density_g_per_cm3": 11.51, "formation_energy_eV_per_atom": -0.656, "band_gap_eV": 0.0, "magnetic_order": "none"}, "measured": ["Measured at an unlisted temperature: a = 4.023 Å (Harris et al., Journal of the Less-Common Metals 29, 299, 1972; COD 1524497). The relaxed volume is 0.5% smaller."], "notes_on_the_results": {"notes": ["Relaxed CeRh₃: space group Pm-3m, 4 atoms in the primitive cell, 16.19 Å³ per atom, 11.51 g/cm³", "Neighbours: Ce has 12 Rh at 2.84 Å [cuboctahedron]. Rh has 4 Ce at 2.84 Å and 8 Rh at 2.84 Å [cuboctahedron].", "Formation energy: −0.656 eV per atom, from fcc Ce (space group Fm-3m) and fcc Rh (space group Fm-3m).", "Magnetism: no moments. No lower state came from starting with parallel spins.", "Band gap (SCAN): none, so it is a metal. The density of states at the Fermi level, averaged over about 0.1 eV, is 0.74 per eV per atom."]}, "run_times": {"this_calculation": ["VASP, SCAN single point, 3 runs (4 atoms, light settings): from 73 s (500 k-points) to 3.1 min (500 k-points, spin-polarised) on 4 vCPUs (AMD EPYC), summing to 6.7 min.", "The learned potential PET-OMat, finite-difference Hessian to precondition DFT's relaxation, 2 runs (4 atoms): 6 to 9 s each on 4 vCPUs (AMD EPYC).", "VASP, SCAN relaxation (4 atoms, 500 k-points, 3 steps): 3.2 min on 4 vCPUs (AMD EPYC).", "VASP, SCAN relaxation (4 atoms, 13×13×13 k-mesh, 3 steps): 2.5 min on 16 vCPUs (AMD EPYC).", "VASP, SCAN single point with band energies (4 atoms, 686 k-points, bands at 100 k-points): 4.6 min on 4 vCPUs (AMD EPYC).", "Together these used 98 vCPU-minutes."]}}